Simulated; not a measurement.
{"formula": "CrAmO6", "space_group": "C2", "property": "relaxed structure and formation energy", "method": {"name": "r²SCAN+rVV10", "program": "dft", "known_error": "On compounds of Pa to Cm in our tests, with or without rVV10, it missed over 50 measured formation enthalpies by 0.07 to 0.08 eV per atom and 147 volumes by 2.2% on average."}, "notes": ["DFT took every step of the relaxation. No distortion of lower symmetry was looked for, except any that an order of spins or orbitals brings, so the crystal may be unstable against one.", "The values with spin–orbit coupling rest on a further run, with no atom moved and the spins started along c. All the others leave it out. With Pa to Cm we haven't tested the coupling's effect on the formation energy against measurement, and it can differ much between functionals and between programs.", "The hull is built from a list of measured and predicted phases of these elements, in the same method. Most of those were relaxed by a learned potential and then loosely by DFT, which in a few left the potential's cell as it was.", "In our tests the cohesive energies of 22 transition metals missed by 0.4 eV per atom on average, and a compound carries its elements' errors in proportion.", "In our tests the cohesive energies of Th to Cm missed by up to 1 eV per atom.", "The density takes Am's mass number as 243.", "A label such as O1 counts that element's sites, in the structure's order.", "Our list of phases has no other structure of this formula, so none was compared.", "Nearly all the compounds of Am from which the hull is built are copies of like elements' compounds, so a missing competing phase is likelier than usual.", "A partly filled 5f shell has several states in r²SCAN, and a calculation can end in one that is up to 0.1 eV per atom above the lowest, with another gap and another ranking of the magnetic orders. In our tests against measurement, r²SCAN bound trivalent americium too weakly, by about 0.8 eV for each Am atom, and tetravalent by 0.4. So it can make americium divalent where it really isn't.", "The moments on americium are the spins alone, without the orbital moment, which opposes the spin and is usually as large or larger. The real moments on americium, and their order, may be quite different, or they may vanish.", "Americium has no stable isotope, so this crystal is radioactive.", "r²SCAN+rVV10 can choose the wrong magnetic order, or give one to a crystal that really has none."], "values": {"formation_energy_eV_per_atom": -1.961, "energy_above_hull_meV_per_atom": 93, "cohesive_energy_eV_per_atom": 4.89, "band_gap_eV": 1.3, "gap_is_direct": true, "least_direct_gap_eV": 1.3, "density_g_per_cm3": 5.97, "volume_Å3_per_atom": 13.59, "magnetic_order": "ferromagnetic", "kind_of_order_is_decided_in_this_method": true, "net_moment_μB_per_formula_unit": 3.0, "formation_energy_with_spin_orbit_eV_per_atom": -2.027, "band_gap_with_spin_orbit_eV": 1.25, "dimensions_of_bonding": 2, "is_polar": true, "nearest_neighbours_Å": {"Cr–O": 1.64, "Am–O": 1.73}, "neighbours": {"Cr": "4 O (2 at 1.64 and 2 at 1.65 Å) [CrO₄ tetrahedron, angles 99 to 113°]", "Am": "6 O (2 at 1.73, 2 at 2.32 and 2 at 2.35 Å, the nearest two 179° apart)", "O1": "1 Cr at 1.64 Å and 1 Am at 2.35 Å", "O2": "1 Cr at 1.65 Å and 1 Am at 2.32 Å", "O3": "1 Am at 1.73 Å"}, "shortest_distances_of_other_pairs_Å": {"Cr–Am": 3.05}, "lowest_mixture_of_other_formulas": [{"formula": "Cr3Am2O12", "space_group": "Fddd", "share_of_atoms": 0.708, "formation_energy_eV_per_atom": -2.322, "structure_is_by_analogy": true}, {"formula": "O2", "space_group": "C2/m", "share_of_atoms": 0.167, "formation_energy_eV_per_atom": -0.068, "structure_is_from": "the Materials Project"}, {"formula": "AmO2", "space_group": "Fm-3m", "share_of_atoms": 0.125, "formation_energy_eV_per_atom": -3.181}], "energy_above_that_mixture_meV_per_atom": 93}, "structure": {"cell": {"a": 4.357, "b": 11.697, "c": 4.28, "beta": 94.61}, "sites": [["Cr", "2a", 0, 0, 0], ["Am", "2a", 0, 0.7391, 0], ["O", "4c", 0.2007, 0.9093, 0.2247], ["O", "4c", 0.2291, 0.0806, 0.8044], ["O", "4c", 0.261, 0.7407, 0.7164]], "relaxed_in": "r²SCAN+rVV10", "before_relaxation": {"source": "a guess, made by putting other elements into another crystal's structure, with its cell estimated from like compounds, by learned potentials and a fit to DFT's volumes", "space_group": "C2", "cell": {"a": 4.669, "b": 10.968, "c": 4.805, "beta": 90.69}, "sites": [["Cr", "2a", 0, 0, 0], ["Am", "2a", 0, 0.7266, 0], ["O", "4c", 0.1751, 0.9066, 0.1898], ["O", "4c", 0.2188, 0.0827, 0.824], ["O", "4c", 0.2254, 0.7268, 0.7237]]}}, "notes_on_the_results": {"notes": ["Through its 4 O, Cr shares an edge with 1 Am, and corners with 2 Am. Through its 6 O, Am shares an edge with 1 Cr, and corners with 2 Cr.", "The strongest bonds, judged by their lengths, form layers, and the shortest contact between those is O–O at 2.82 Å.", "The formation energy is relative to antiferromagnetic bcc Cr, double hcp Am (antiferromagnetic in r²SCAN+rVV10, unlike the real metal) and O₂ molecules.", "The band gap is direct, at a point near k = (0.45, 0, −0.53). Both edges of the gap belong to the majority spin. The conduction bands are as low at the zone-boundary point k = (0.5, 0.5, −0.5), to within 0.01 eV. r²SCAN puts the filled 5f levels of americium too high and the empty ones too low, so the real gap may be much wider than r²SCAN's, as it was by 1.5 to 2 eV in our tests of three dioxides. Here k is in the reciprocal axes of the conventional cell."]}, "run_times": {"relaxation_and_ground_state": ["r²SCAN+rVV10 single point, 14 runs: from 9 s (8 atoms, 60 k-points, light settings) to 51 s (8 atoms, 90 k-points, spin-polarised) on 4 vCPUs, summing to 6.8 min.", "r²SCAN+rVV10 single point, 21 runs (spin-polarised): from 9 s (16 atoms, 30 k-points, light settings) to 83 s (32 atoms, 48 k-points, light settings) on 16 vCPUs, summing to 8.8 min.", "r²SCAN+rVV10 relaxation, 8 runs (spin-polarised): from 37 s (8 atoms, 108 k-points, 2 steps) to 3.7 min (32 atoms, 120 k-points, 2 steps) on 16 vCPUs, summing to 16 min.", "r²SCAN+rVV10 single point with band energies, 3 runs (8 atoms, 480 k-points, spin-polarised): from 38 s (bands at 15 k-points) to 82 s (bands at 26 k-points) on 16 vCPUs, summing to 2.8 min.", "r²SCAN+rVV10 single point with band energies (8 atoms, 60 k-points, bands at 17 k-points, spin-polarised): 56 s on 4 vCPUs (Intel Xeon).", "r²SCAN+rVV10+SOC single point with band energies (8 atoms, 60 k-points, bands at 17 k-points): 41 s on 16 vCPUs (AMD EPYC).", "Together these used 8.1 vCPU-hours."]}}